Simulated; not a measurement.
{"formula": "Ba8Au3Zn", "space_group": "R-3m", "property": "Mössbauer parameters", "of": {"nucleus": "197Au"}, "method": {"name": "r²SCAN+rVV10", "program": "dft", "known_error": "Those of linear gold(I) were 11 to 38% too small, and those of square-planar gold(III) up to 1.9 mm/s off, most of all where the measured one is near zero. These runs use the DFT code's usual PAW data, as the ground state did."}, "notes": ["The hyperfine field rests on the calculated magnetic order, leaves out its orbital and dipolar parts, which can be as large, and isn't given as a value. It has hardly been tested at this nucleus, and may be several times off.", "Spin–orbit coupling is left out, which can move the gradients at and beside Au. In our tests it moved some heavy elements' by next to nothing, and Bi's in Bi₂Se₃ by over half.", "The gradients are those of the magnetic state, whose order, uneven filling of the orbitals or slight distortion can give a site a gradient or an asymmetry that the structure's symmetry forbids.", "The line was fitted to shifts from −1.47 to +2.45 mm/s, so one outside that range may be further off.", "The remaining notes are on the crystal's structure and ground state.", "r²SCAN+rVV10 can give a metal moments that are too large, or that the real one lacks, and can choose the wrong order."], "caution": "The crystal's structure or ground state is in some doubt; see the notes after the results.", "values": {"sites": {"Au": {"isomer_shift_mm_per_s": null, "quadrupole_splitting_mm_per_s": -0.46, "Vzz_1e21_V_per_m2": -4.22, "asymmetry": 0.39, "Vzz_axis": "towards a neighbouring Ba", "contact_hyperfine_field_T": null}}}, "structure": {"cell": {"a": 9.527, "c": 22.106}, "sites": [["Ba", "6c", 0, 0, 0.2481], ["Ba", "18h", 0.1629, 0.8371, 0.0864], ["Au", "9d", 0.5, 0, 0.5], ["Zn", "3b", 0, 0, 0.5]], "relaxed_in": "r²SCAN+rVV10", "starting_structure": "a calculated one from the Alexandria database"}, "ground_state": {"method": "r²SCAN+rVV10", "program": "dft", "energy_above_hull_meV_per_atom": 55, "magnetic_order": "ferromagnetic", "kind_of_order_is_decided_in_this_method": false}, "notes_on_the_results": {"notes": ["The parameters are for atoms at rest. Velocities are for the γ ray of 77.3 keV. The splitting has the sign of eQVzz, for the ground level's tabulated quadrupole moment Q of +547 mb (Stone, IAEA, INDC(NDS)-0833, 2021).", "At Au the isomer shift comes out as +8.77 mm/s.", "At Au the calculation gives a contact hyperfine field of +27.7 T, counted as positive along the crystal's net spin moment.", "The isomer shift is against a source in Pt, from the density at the nucleus by a straight line that is fitted to the measured shifts of 12 sites. It misses those by nearly a fifth of their range, so the shift isn't given as a value.", "The remaining notes are on the crystal's structure and ground state.", "The magnetic order is undecided, since no order with opposed spins was tried.", "Spin–orbit coupling takes the ground state's density of states at the Fermi level from 0.96 to 1.20 per eV per atom. So large a change may come from a sharp peak, and is then unreliable."]}, "run_times": {"this_property": ["r²SCAN+rVV10 single point with electric field gradients (12 atoms, 7×7×7 k-mesh, spin-polarised): 3.9 min on 16 vCPUs (Intel Xeon).", "r²SCAN+rVV10 single point with electric field gradients on a coarser k-mesh as a check (12 atoms, 196 k-points, spin-polarised): 2.9 min on 4 vCPUs (Intel Xeon).", "Together these used 73 vCPU-minutes."]}}